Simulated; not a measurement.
{"formula": "C11H11BrS3Si", "space_group": "P-1", "property": "effective masses", "method": {"name": "r²SCAN+rVV10 without spin–orbit coupling or phonons, as the bare bands' conductivity masses, averaged over each edge's carriers at 300 K", "program": "The DFT code and BoltzTraP2 26.3.1"}, "notes": ["A carrier's mass is the harmonic mean over directions.", "The distance to the next band is the least at one k-point, among the states within 0.1 eV of the edge.", "Coordinates of k are in the reciprocal axes of the conventional cell.", "The remaining notes are on the crystal's structure and ground state.", "In a crystal of molecules, the gap in r²SCAN+rVV10 was typically 35 to 45% narrower than by G₀W₀ in our tests."], "caution": "Some of these results are doubtful; see the notes after them.", "values": {"electron_mass_mₑ": 0.98, "electron_masses_by_direction_mₑ": {"at 2° from a": 0.35, "at 12° from [01−1]": 7.1, "at 10° from [1−1−1]": 10}, "electron_density_of_states_mass_mₑ": 2.2, "effective_density_of_conduction_states_at_300_K_per_cm3": 7.9e+19, "conduction_bottom_at": "zone-boundary point k = (0.5, 0.5, 0)", "distance_to_the_next_conduction_band_eV": 0.06, "hole_mass_mₑ": 11, "hole_masses_by_direction_mₑ": {"at 19° from [11−1]": 7.6, "at 8° from [101]": 9.9, "at 17° from [1−1−1]": 30}, "hole_density_of_states_mass_mₑ": 11, "effective_density_of_valence_states_at_300_K_per_cm3": 9.5e+20, "valence_top_at": "near k = (0.29, 0.22, 0.45)", "distance_to_the_next_valence_band_eV": 0.0}, "structure": {"cell": {"a": 7.893, "b": 9.31, "c": 9.748, "alpha": 87.07, "beta": 80, "gamma": 68.42}, "sites": [["Si", "2i", 0.1378, 0.1928, 0.4281], ["C", "2i", 0.1123, 0.7257, 0.5864], ["C", "2i", 0.1646, 0.4558, 0.2653], ["C", "2i", 0.1729, 0.7486, 0.0224], ["C", "2i", 0.1756, 0.1461, 0.6117], ["C", "2i", 0.2344, 0.3428, 0.3588], ["C", "2i", 0.2469, 0.8433, 0.944], ["C", "2i", 0.2564, 0.015, 0.3161], ["C", "2i", 0.2826, 0.5376, 0.215], ["C", "2i", 0.2862, 0.6552, 0.1157], ["C", "2i", 0.4434, 0.4847, 0.274], ["C", "2i", 0.4487, 0.6846, 0.1036], ["H", "2i", 0.034, 0.4771, 0.2314], ["H", "2i", 0.1281, 0.7044, 0.6958], ["H", "2i", 0.1214, 0.2495, 0.6778], ["H", "2i", 0.1066, 0.0675, 0.656], ["H", "2i", 0.1797, 0.8066, 0.5476], ["H", "2i", 0.185, 0.6173, 0.5276], ["H", "2i", 0.1903, 0.924, 0.8654], ["H", "2i", 0.207, 0.9221, 0.3523], ["H", "2i", 0.2324, 0.04, 0.209], ["H", "2i", 0.3227, 0.0892, 0.617], ["H", "2i", 0.4059, 0.9699, 0.3137], ["S", "2i", 0.4028, 0.4237, 0.7862], ["S", "2i", 0.4473, 0.3378, 0.3881], ["S", "2i", 0.4612, 0.8208, 0.9814], ["Br", "2i", 0.054, 0.2654, 0.998]], "relaxed_in": "r²SCAN+rVV10", "starting_structure": "a measured one from the Crystallography Open Database"}, "ground_state": {"method": "r²SCAN+rVV10", "program": "dft", "energy_above_hull_meV_per_atom": 231, "magnetic_order": "none"}, "notes_on_the_results": {"notes": ["The remaining notes are on the crystal's structure and ground state.", "Its volume ends 7% smaller than in the measured structure from which it began. The calculation leaves out thermal and zero-point expansion."], "on_the_method": {"known_error": "We have no test on crystals of molecules or on bands as narrow as its holes', whose masses depend strongly on the functional, and whose real carriers often hop as small polarons."}}, "run_times": {"this_property": ["r²SCAN+rVV10 single point with band energies, 6 runs (54 atoms, 18 k-points): from 9 s (bands at 51 k-points) to 1.8 min (bands at 320 k-points) on 16 vCPUs, summing to 5.1 min.", "BoltzTraP2, band interpolation and Boltzmann transport (54 atoms, 7 bands, 569 irreducible k-points): 9 s on 4 vCPUs (AMD EPYC).", "Together these used 82 vCPU-minutes."]}}